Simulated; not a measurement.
{"formula": "WOF3", "space_group": "P2_12_12_1", "property": "piezoelectric response", "method": {"name": "r²SCAN+U (U = 3 eV on W), from the Berry phases and stresses of strained cells, the Born charges and the vibrations at Γ, at 0 K, with those charges from Berry phases, and with the electronic permittivity in HSE06, in its magnetic order", "program": "dft", "known_error": "In our tests of r²SCAN on three crystals like wurtzite, d₃₃ was 2 to 20% from the measured one, and a soft crystal's coefficients, or those whose electrons' and atoms' parts largely cancel, can be much further off; none of those tests was on a magnet."}, "notes": ["Perturbation theory here doesn't take r²SCAN with spin, so the electronic permittivity, on which k² and g rest in part, is HSE06's. In our tests HSE06's electronic permittivity was 5% below the measured one in MnO, and 7 to 25% below PBEsol+U's in four oxides.", "The coefficients are the independent ones of one domain, in Voigt's notation, with x along a and y in the plane of a and b. e is for a held strain, and d for a free crystal. Both change sign in the inverted crystal.", "The values leave out spin–orbit coupling.", "The remaining notes are on the crystal's structure and ground state.", "The gap in r²SCAN+U may be too narrow, but a U on Mo or W can also open a gap in a crystal that is really a metal.", "The magnetic orders were compared without spin–orbit coupling, which is strong on W, and can change which is lowest.", "r²SCAN+U can choose the wrong magnetic order, or give one to a crystal that really has none.", "A U can give moments to a compound with one d electron that really has none, as it does the metal SrVO₃, and VO₂, whose ions really pair."], "structure": {"cell": {"a": 5.103, "b": 5.555, "c": 9.226}, "sites": [["W", "4a", 0.1521, 0.1272, 0.1424], ["O", "4a", 0.0152, 0.3785, 0.2418], ["F", "4a", 0.0286, 0.8982, 0.7407], ["F", "4a", 0.1712, 0.6448, 0.4978], ["F", "4a", 0.2394, 0.1052, 0.5097]], "relaxed_in": "r²SCAN+U (U = 3 eV on W)", "starting_structure": "a calculated one from the Materials Project"}, "values": {"largest_longitudinal_e_C_per_m2": 0.06, "largest_longitudinal_d_pC_per_N": 0.7, "largest_shear_d_pC_per_N": 2.7, "size_of_hydrostatic_d_pC_per_N": 0.0, "largest_longitudinal_g_mV_m_per_N": 8.7, "largest_thickness_coupling_k2_percent": 0.1, "largest_shear_thickness_coupling_k2_percent": 0.3, "largest_clamped_film_e31f_C_per_m2": 0.11, "largest_harvesting_figure_GPa": 0.13, "e_C_per_m2": {"e14": -0.09, "e25": -0.11, "e36": 0.04}, "d_pC_per_N": {"d14": -2.4, "d25": -2.7, "d36": 1.6}, "elastic_constants_GPa": {"C11": 40.5, "C12": 27.3, "C13": 18.8, "C22": 92.4, "C23": 31.7, "C33": 75.2, "C44": 35.7, "C55": 40.5, "C66": 24.1}}, "ground_state": {"method": "r²SCAN+U", "program": "dft", "energy_above_hull_meV_per_atom": 0, "magnetic_order": "antiferromagnetic"}, "notes_on_the_results": {"notes": ["The longitudinal e is largest in size along (x, y, z) = (0.58, 0.58, 0.58), at −0.06 C/m². Of that, +0.05 comes from the electrons with the atoms held, and −0.11 from the atoms' shifts, which follow the vibration at 467 cm⁻¹ (94% F, by kinetic energy).", "A plate's most nearly longitudinal thickness vibration has a coupling k² of up to 0.1%, with the plate's normal along (x, y, z) = (0.75, 0.50, 0.43). Along it, the static permittivity with the cell held is 8.1, and the stiffness against stretching is 73 GPa. A shear thickness vibration's k² is up to 0.3%, with the normal along (x, y, z) = (0.74, 0.67, 0.00). Its motion is along (x, y, z) = (0.00, 0.00, 1.00), with an e of 0.10 C/m² in size and a stiffness at zero field of 38.3 GPa. The static permittivity along that normal is 8.6.", "In a film that its substrate holds in the plane, the transverse coefficient e₃₁,f, which is the charge on its faces for a stretch in the plane, is up to 0.11 C/m² in size, with the film's normal along b. With that normal, e₃₁,f is −0.11 C/m² for a stretch along (x, y, z) = (0.71, 0.00, 0.71), against +0.11 for one across that. Of the −0.11, +0.03 comes from the electrons with the atoms held, and −0.14 from the atoms' shifts, to which the vibration at 228 cm⁻¹ (61% F, 22% W and 17% O, by kinetic energy) gives −0.20. The harvesting figure e₃₁,f²/ε is up to 0.13 GPa, with the normal along a, where e₃₁,f is 0.09 C/m² in size and the film's relative permittivity is 6.6.", "In size, the largest longitudinal d is 0.7 pC/N, along (x, y, z) = (0.58, 0.58, 0.58). The largest voltage coefficient g of a plate with electrodes on its faces, which is d over the free crystal's permittivity, both along its normal, is 8.7 mV m/N, along (x, y, z) = (0.63, 0.53, 0.57). The largest shear coefficient of any cut is 2.7 pC/N in size, with the field along b, and the shear in the plane normal to the field. The crystal isn't polar, so an equal pressure on all sides gives no polarisation.", "For comparison, the crystal was relaxed again and calculated wholly in PBEsol, with a U of 6.2 eV on W. Its volume there is 7.3% larger. Its gap on the k-mesh is then 2.21 eV. That gives a largest longitudinal e of 0.15 C/m² and d of 2.5 pC/N. That relaxation, and any run in PBEsol with phonons or Berry phases, count in this record's times, but not in its values."]}, "run_times": {"this_property": ["r²SCAN+U finite-difference Γ-point phonons with their ground state (20 atoms, 90 k-points, spin-polarised): 14 min on 16 vCPUs (AMD EPYC).", "r²SCAN+U single point with Berry-phase polarisation, 38 runs (20 atoms, spin-polarised): from 32 s to 65 s (both of those: 224 k-points) on 16 vCPUs (AMD EPYC), summing to 33 min.", "HSE06 single point (20 atoms, 36 k-points, spin-polarised): 7.3 min on 16 vCPUs (AMD EPYC).", "HSE06 DFPT permittivity and Born charges with their ground state (20 atoms, 36 k-points, further k-points of its own for the field's response, spin-polarised): 17 min on 32 vCPUs (AMD EPYC).", "PBEsol+U single point, 4 runs (20 atoms, spin-polarised): from 10 s (18 k-points, light settings) to 23 s (36 k-points) on 4 vCPUs (AMD EPYC), summing to 64 s.", "PBEsol+U single point (20 atoms, 150 k-points, spin-polarised): 24 s on 16 vCPUs (AMD EPYC).", "PBEsol+U search for the lowest filling of the orbitals, 2 runs (20 atoms, spin-polarised, light settings): 9 s (8 k-points) and 76 s (12 k-points) on 4 vCPUs (AMD EPYC).", "PBEsol+U relaxation, 2 runs (20 atoms, 36 k-points, spin-polarised): 12 s (2 steps) and 35 s (14 steps) on 16 vCPUs (AMD EPYC).", "PBEsol+U single point with band energies, 2 runs (20 atoms, 150 k-points, spin-polarised): 23 s (bands at 29 k-points) and 45 s (bands at 92 k-points) on 16 vCPUs (AMD EPYC).", "PBEsol+U DFPT Γ-point phonons, permittivity and Born charges with their ground state (20 atoms, 75 k-points, further k-points of its own for the field's response, spin-polarised): 3.1 min on 16 vCPUs (AMD EPYC).", "PBEsol+U single point with Berry-phase polarisation, 3 runs (20 atoms, 75 k-points, spin-polarised): 36 to 57 s each on 4 vCPUs, summing to 2.2 min.", "PBEsol+U single point with Berry-phase polarisation, 4 runs (20 atoms, 75 k-points, spin-polarised): 14 to 21 s each on 16 vCPUs (AMD EPYC), summing to 73 s.", "Together these used 25 vCPU-hours."]}}